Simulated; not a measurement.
{"formula": "ZrSe3", "space_group": "P2_1/m", "property": "the electronic and static permittivities, Born charges and optical vibrations at Γ", "method": {"name": "the dielectric response, starting from the crystal as relaxed in r²SCAN0", "program": "our DFT code", "run_in": "r²SCAN0", "by_quantity": ["birefringence: r²SCAN0, of the electrons alone, at long wavelengths; in size", "refractive index: r²SCAN0, of the electrons alone, at long wavelengths"], "in_general": "Perturbation theory gives the electronic permittivity and, except in most magnets, the Born charges. Where it can't take the ground state's functional, another stands in. Harmonic vibrations give the ions' part. Against measurements, r²SCAN's electronic permittivity was typically 5% off (HSE06's 2%), at worst 31% high or 66% low, and the top frequency 3%. Across 120 crystals, r²SCAN's static permittivity was typically 4% off below 20, and 21% above. Our DFT code gives the electrons' response and force constants. A repeat uses VASP. Our own scripts take slopes where runs give only forces or Berry phases, impose symmetry and sum rules, find the modes, and apply Gonze and Lee's formulas.", "caveats": ["Our DFT code calculated the response to a field and the vibrations at Γ by perturbation theory in r²SCAN0, for the relaxed crystal. The force constants come from a coarser k-mesh than usual, and are corrected by the change that r²SCAN shows between the two. The field's k-mesh was a little too coarse. So the response is corrected by two thirds of the change that r²SCAN shows from that mesh to a converged one, since HSE06's electronic permittivity changed by about that share in our tests.", "Those differ slightly, which adds to the error of any difference between the runs, and can by itself fail a check."]}, "structure": {"cell": {"a": 5.483, "b": 3.765, "c": 9.731, "beta": 97.71}, "sites": [["Zr", "2e", 0.2141, 0.25, 0.3484], ["Se", "2e", 0.0384, 0.25, 0.8194], ["Se", "2e", 0.6164, 0.25, 0.8212], ["Se", "2e", 0.7374, 0.25, 0.4476]], "relaxed_in": "r²SCAN0", "starting_structure": "a measured one from the Crystallography Open Database"}, "values": {"electronic_permittivity": 7.27, "static_permittivity": 10.3, "refractive_index": 2.697, "birefringence": 0.614, "lowest_optical_vibration_at_Γ_in_cm⁻¹": 49, "highest_vibration_at_Γ_without_the_longitudinal_shift_in_cm⁻¹": 327, "highest_vibration_at_Γ_with_the_longitudinal_shift_in_cm⁻¹": 329}, "notes_on_the_results": {"notes": ["Our DFT code calculated the response to a field and the vibrations at Γ by perturbation theory in r²SCAN0, for the relaxed crystal. The force constants come from a coarser k-mesh than usual, and are corrected by the change that r²SCAN shows between the two. The field's k-mesh was a little too coarse. So the response is corrected by two thirds of the change that r²SCAN shows from that mesh to a converged one, since HSE06's electronic permittivity changed by about that share in our tests. Uncorrected, its mean is 7.22.", "Electronic permittivity ε∞, with the ions held: 8.34 along b, and from 5.17 to 8.30 in the plane of a and c, with a mean of 7.27. Well below the gap and above the vibrations, the mean gives a refractive index of 2.697, and the birefringence is 0.614. Light that passes straight through the layers has indices of 2.882 and 2.888, which differ by 0.007.", "Born charges in e, as means over directions: Zr +3.46 (principal values +1.91, +2.84 and +5.63), Se1 −0.79 (principal values −1.61, −0.75 and −0.01), Se2 −0.76 (principal values −1.63, −0.70 and +0.05), Se3 −1.91 (principal values −2.38, −2.28 and −1.07).", "Static permittivity, with the ions free and the cell held: 14.7 along b, and from 5.60 to 10.6 in the plane of a and c, with a mean of 10.3. For a field straight across the layers it is 5.60. Of the 3.02 that the ions add to the mean, 2.10 comes from the vibration at 195 cm⁻¹ (kinetic energy 72% Zr and 28% Se), 0.39 from that at 221 cm⁻¹ (64% Zr and 36% Se) and 0.38 from that at 134 cm⁻¹ (99% Se). The polar vibrations' mean frequency, weighted by what each adds and taken over inverse squares, is 187 cm⁻¹.", "Optical vibrations at Γ, without the longitudinal shift, run from 49 to 327 cm⁻¹, and number 21. The lowest one's kinetic energy is 94% Se, and the highest one's 92% Se. With the field that a long polar wave brings, the highest frequency in any direction is 329 cm⁻¹."]}, "run_times": {"this_calculation": ["Our DFT code, r²SCAN0 DFPT Γ-point phonons with their ground state (8 atoms, 18 k-points): 7.1 min on 16 vCPUs (AMD EPYC).", "Our DFT code, r²SCAN DFPT Γ-point phonons with their ground state (8 atoms, 18 k-points): 64 s on 4 vCPUs (Intel Xeon).", "Our DFT code, r²SCAN DFPT Γ-point phonons with their ground state (8 atoms, 120 k-points): 29 s on 16 vCPUs (AMD EPYC).", "Our DFT code, r²SCAN0 single point (8 atoms, 40 k-points): 17 s on 16 vCPUs (AMD EPYC).", "Our DFT code, r²SCAN0 DFPT permittivity and Born charges with their ground state (8 atoms, 40 k-points): 7.2 min on 16 vCPUs (AMD EPYC).", "Our DFT code, r²SCAN0 DFPT permittivity and Born charges with their ground state (8 atoms, 189 k-points): 19 min on 32 vCPUs (Intel Xeon).", "Our DFT code, r²SCAN DFPT permittivity and Born charges with their ground state, 2 runs (8 atoms): 34 s (40 k-points) and 2.6 min (189 k-points) on 16 vCPUs (AMD EPYC).", "Our DFT code, r²SCAN DFPT permittivity and Born charges with their ground state (8 atoms, 120 k-points, 585-point k-mesh for the density and further k-points of its own for the field's response): 57 s on 16 vCPUs (AMD EPYC).", "Together these used 15 vCPU-hours."]}}